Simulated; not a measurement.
{"formula": "FePS", "space_group": "Pmn2_1", "property": "altermagnetism and spin splitting", "method": {"name": "r²SCAN", "program": "dft", "known_error": "Its classing of a given order agreed with a second analysis for all 137 antiferromagnets in our tests, so it is as sure as the calculated order and structure."}, "notes": ["The remaining notes are on the crystal's structure and ground state.", "r²SCAN can give a metal moments that are too large, or that the real one lacks, and can choose the wrong order."], "caution": "Some of these results are doubtful; see the notes after them.", "structure": {"cell": {"a": 3.138, "b": 5.537, "c": 4.639}, "sites": [["Fe", "2a", 0, 0.2495, 0], ["P", "2a", 0, 0.6191, 0.1867], ["S", "2a", 0, 0.8722, 0.8239]], "relaxed_in": "r²SCAN", "starting_structure": "a calculated one from the Open Quantum Materials Database"}, "values": {"is_altermagnet": false, "largest_spin_moment_within_a_sphere_μB": 0.97, "best_other_order_less_best_altermagnet_meV_per_magnetic_atom": -3.6}, "ground_state": {"method": "r²SCAN", "program": "dft", "energy_above_hull_meV_per_atom": 20, "magnetic_order": "antiferromagnetic"}, "notes_on_the_results": {"notes": ["In the calculated order, spins are parallel out to 3.14 Å, and opposed in half of the Fe–Fe pairs at 3.94 Å and in none at 4.64 Å. The real crystal's pattern can be another.", "It isn't an altermagnet, since a translation takes one spin's atoms to the other's, which makes the two spins' bands the same at every k-point. Of the orders that were searched, the best altermagnet lies within 4 meV per Fe of it, which is too close to rank.", "The remaining notes are on the crystal's structure and ground state.", "The crystal lies 20 meV per atom above another structure of this formula, one from our own calculations in space group P2_1/c."]}}